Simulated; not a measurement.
{"formula": "Ba3AuAs", "space_group": "C2/m", "property": "electric field gradients and quadrupole couplings", "method": {"name": "r²SCAN+rVV10", "program": "dft", "known_error": "These runs use the DFT code's usual PAW data, as the ground state did."}, "notes": ["The gradients are for atoms at rest. Vzz is the tensor's principal value of largest size. A coupling is the size of eQVzz/h, for the isotope's tabulated quadrupole moment Q (Stone, IAEA, INDC(NDS)-0833, 2021). A site's number counts its element's sites in the structure's order.", "Spin–orbit coupling is left out, which can move the gradients at and beside Au. In our tests it moved some heavy elements' by next to nothing, and Bi's in Bi₂Se₃ by over half.", "The gradients are those of the magnetic state, whose order, uneven filling of the orbitals or slight distortion can give a site a gradient or an asymmetry that the structure's symmetry forbids. Where it makes a site's atoms differ, the largest is given. An NQR line leaves out the hyperfine field of that order, which would split it."], "caution": "Some of these results are doubtful; see the notes after them.", "values": {"sites": {"Ba1": {"Vzz_1e21_V_per_m2": 7.06, "asymmetry": 0.79, "isotope": "137Ba", "quadrupole_coupling_size_MHz": 40.3, "highest_NQR_line_MHz": 22.1}, "Ba2": {"Vzz_1e21_V_per_m2": 9.19, "asymmetry": 0.11, "isotope": "137Ba", "quadrupole_coupling_size_MHz": 52.5, "highest_NQR_line_MHz": 26.3}, "Ba3": {"Vzz_1e21_V_per_m2": 4.55, "asymmetry": 0.83, "isotope": "137Ba", "quadrupole_coupling_size_MHz": 26.0, "highest_NQR_line_MHz": 14.4}, "Au": {"Vzz_1e21_V_per_m2": 13.0, "asymmetry": 0.01, "Vzz_axis": "at 57° to its shortest bond (to Ba)", "isotope": "197Au", "quadrupole_coupling_size_MHz": 171, "highest_NQR_line_MHz": 85.7}, "As": {"Vzz_1e21_V_per_m2": -1.98, "asymmetry": 0.58, "isotope": "75As", "quadrupole_coupling_size_MHz": 14.9, "highest_NQR_line_MHz": 7.87}}}, "structure": {"cell": {"a": 16.667, "b": 5.645, "c": 9.657, "beta": 125.16}, "sites": [["Ba", "4i", 0.0864, 0, 0.4184], ["Ba", "4i", 0.2504, 0, 0.2379], ["Ba", "4i", 0.4036, 0, 0.0739], ["Au", "4i", 0.3412, 0, 0.6682], ["As", "4i", 0.1554, 0, 0.8134]], "relaxed_in": "r²SCAN+rVV10", "starting_structure": "a calculated one from the Alexandria database"}, "ground_state": {"method": "r²SCAN+rVV10", "program": "dft", "energy_above_hull_meV_per_atom": 79, "magnetic_order": "ferromagnetic"}, "notes_on_the_results": {"notes": ["By Löwdin's projections in the DFT code, Au's d orbitals hold 9.71 electrons, and dxy + dx²−y² − (dxz + dyz)/2 − dz² is −0.01, with z along the axis of Vzz. These counts move charge from anions to cations, so they compare only between sites with like neighbours, and to about 0.03 electron. A positive imbalance makes Vzz more positive, but uneven p orbitals, which aren't counted, often outweigh it.", "The gradient at Au is less sure than the known error says. Those of linear gold(I) were 11 to 38% too small, and those of square-planar gold(III) up to 1.9 mm/s off, most of all where the measured one is near zero.", "At Ba1, Ba2, Ba3 and As, a coarser mesh of k-points may change the gradient by up to a quarter, or by 0.04 × 10²¹ V/m² where it is small.", "Where the asymmetry is near 1, Vzz's sign and axis say little.", "The remaining notes are on the crystal's structure and ground state.", "The crystal's relaxation moved far from the starting structure.", "DFT often gives a metal weak moments that the real one lacks, so this one's may not be real."]}, "run_times": {"this_property": ["r²SCAN+rVV10 single point with electric field gradients (10 atoms, 1,080 k-points, spin-polarised): 5.7 min on 16 vCPUs (Intel Xeon).", "r²SCAN+rVV10 single point with electric field gradients on a coarser k-mesh as a check (10 atoms, 540 k-points, spin-polarised): 3.1 min on 16 vCPUs (Intel Xeon).", "r²SCAN+rVV10 single point (10 atoms, 270 k-points, spin-polarised): 9.4 min on 16 vCPUs (AMD EPYC).", "Together these used 4.9 vCPU-hours."]}}